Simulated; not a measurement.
{"material": "amorphous SiO₂/largely crystalline HfO₂ with an oxide layer of 75% Nb and 25% Te", "family": "dipole layers between amorphous silica and largely crystalline hafnia", "design": {"dopant": "Te", "codopant": "Nb", "share": 75}, "added_cations_1e14_per_cm2": {"Nb": 5.44, "Te": 1.81}, "method": "Learned potentials made this structure. NEP89 quenched the two films, and PET-MAD relaxed them, and then, with every mass set to 25 u, melted the middle of the stack at 5000 K, held it at 3200 K for 4.5 ps, cooled it to 1400 K in 9 ps and then to 100 K, and relaxed it. r²SCAN at 500 eV (PAW, Γ point, dipole correction) then relaxed it for up to 12 steps, towards 0.12 eV/Å. Atoms tagged 0 stayed where the potentials put them, and those tagged 2 moved as one body. The undoped stacks' and crystalline oxides' values were calculated beforehand in the DFT code, with the same PAW files. A threshold shift is the vacuum step of a blank, which is the same stack with a layer of HfO₂, less this stack's.", "check_against_measurements": "This method missed its check: for six elements, differences between mean shifts were 0.32 V off, where 0.25 was allowed and predicting no change gives 0.44. That supports a large change's direction, and not its size. The other quantities are unchecked. No measured shift was compared for Nb. No measured shift was compared for Te.", "limits": "There is no silicon channel, gate metal or fixed charge, and the layer was put at the interface by hand. The potentials have no explicit long-range electrostatics. PET-MAD's energies favour large dipoles more than r²SCAN's do, so it probably exaggerates differences between layers. The slab's free faces can set its gap. The melt's height is fixed by an assumed volume for each oxide, which the added thickness mostly repeats.", "note": "This is one small glass. Its step scatters from glass to glass by 0.6 to 1.2 V, depending on the layer, so only the mean of many is a prediction. A state's shares are as the DFT code divides it among the atoms, and another division would give other shares.", "zero_of_the_shifts": "The blank only adds HfO₂ to HfO₂, which should shift nothing, yet its vacuum step lies 0.26 ± 0.05 V from that of the stack with no layer, for an unknown cause. So the zero of these shifts is unsure by about that much, and those from the blank were mostly more negative than the measured ones.", "threshold_shift_of_all_cells_V": {"mean": -0.487, "standard_error": 0.064, "cells": 126, "mean_from_the_stack_with_no_layer": -0.21}, "r2SCAN": {"vacuum_step_hafnia_less_silica_eV": -0.983, "slab_gap_eV": 3.184, "highest_filled_state_shares": {"O": 0.95, "Si": 0.0, "Hf": 0.0, "Nb": 0.04, "Te": 0.01}, "lowest_empty_state_shares": {"O": 0.39, "Si": 0.0, "Hf": 0.03, "Nb": 0.17, "Te": 0.4}, "threshold_shift_V": -0.605, "largest_force_left_eV_per_angstrom": 0.103, "dopants": {"Nb": {"effective_coordination_number": 4.5, "oxygen_bond_angstrom": 1.907, "share_of_its_oxygens_on_Si": 0.15, "share_of_its_oxygens_on_Hf": 0.62}, "Te": {"effective_coordination_number": 3.19, "oxygen_bond_angstrom": 1.93, "share_of_its_oxygens_on_Si": 0.33, "share_of_its_oxygens_on_Hf": 0.5}}, "Si_O_Si_bridges": 43, "oxygens_on_one_Si": 10, "O_O_bonds": 0}, "structure_from_the_learned_potentials": {"cell_angstrom": [10.5, 10.5, 30.0], "elements": "O Si O O Si O O O O O O O Si Si O O Si Si O O Si O O O O O O Si Si O Si Si O Si Si Si O Si O O O Si Si O O O O O Si Si O O Si Si O O O O O O Si O O O O Si O O O O Si O O O O Hf O O Hf O O O O O O O Hf O O O O O O Hf O O O O Hf O O O Hf Hf O O Hf Hf O O O O O O O O Hf O Hf O Hf Hf O Hf O Hf O Hf O Hf Hf O Hf O O Hf O Hf Hf O O Hf O Hf O Nb O O O O O Nb O O Te Te O O O Nb O O Nb O O O Nb O Nb O O", "tags": "111010100010011100000100100111111011000101011111000100100001010010110010122222112211112221212122112212111122211111121222122221212111212122211211111111111111111111111111111", "positions_angstrom": [[10.419, 3.522, 12.31], [1.774, 7.26, 11.661], [2.086, 4.234, 10.481], [10.174, 3.996, 5.33], [6.306, 1.79, 16.675], [6.128, 1.006, 5.808], [5.738, 1.309, 10.366], [4.032, 7.667, 8.432], [0.287, 7.834, 7.646], [8.171, 8.088, 7.996], [4.439, 9.513, 13.633], [9.475, 1.37, 5.722], [5.433, 10.312, 6.703], [3.433, 3.996, 9.632], [9.875, 8.393, 9.939], [7.257, 9.825, 11.081], [9.619, 8.668, 8.396], [2.504, 10.096, 6.964], [2.319, 4.42, 5.709], [2.261, 8.677, 6.162], [0.765, 8.012, 6.102], [7.039, 7.156, 10.106], [1.303, 0.606, 6.591], [10.314, 9.224, 5.491], [8.609, 7.969, 12.128], [5.412, 8.695, 6.385], [7.575, 3.194, 5.632], [9.094, 2.918, 13.093], [4.366, 8.53, 12.295], [4.684, 4.854, 10.29], [7.18, 8.216, 11.37], [8.317, 0.594, 11.108], [10.117, 4.271, 9.958], [4.936, 7.294, 7.128], [4.394, 1.792, 11.123], [0.643, 4.452, 11.19], [6.409, 2.52, 7.935], [6.594, 1.3, 8.996], [6.242, 6.45, 7.575], [3.62, 2.41, 9.847], [8.523, 5.543, 8.554], [9.885, 8.788, 11.506], [10.264, 0.127, 6.375], [8.102, 1.245, 9.618], [7.852, 3.948, 13.374], [1.981, 7.542, 17.309], [3.32, 7.685, 15.191], [5.871, 7.927, 12.25], [9.132, 2.937, 6.039], [0.816, 5.0, 5.963], [6.099, 10.469, 8.185], [2.082, 7.59, 10.095], [6.217, 2.586, 6.309], [9.75, 4.507, 8.428], [0.892, 5.915, 11.842], [9.269, 3.171, 7.643], [0.504, 5.069, 7.561], [4.152, 6.164, 6.251], [0.719, 6.55, 5.398], [4.072, 9.118, 10.753], [3.755, 4.588, 6.482], [9.717, 2.332, 14.478], [2.544, 9.824, 8.556], [3.454, 4.271, 8.045], [0.756, 8.394, 12.221], [7.463, 6.754, 8.568], [5.042, 2.923, 12.161], [9.734, 10.398, 11.478], [3.888, 0.28, 6.562], [4.923, 3.544, 5.983], [3.19, 8.596, 9.462], [9.679, 10.195, 7.838], [4.04, 4.472, 17.391], [2.716, 2.422, 22.65], [10.49, 2.414, 22.844], [4.12, 7.664, 23.14], [2.748, 0.666, 24.601], [8.0, 0.666, 24.601], [10.451, 4.07, 19.252], [8.896, 9.902, 18.931], [10.484, 5.911, 22.849], [7.994, 4.165, 24.615], [1.343, 4.139, 20.815], [4.794, 7.744, 17.378], [10.152, 3.777, 17.144], [2.954, 2.157, 14.69], [9.367, 4.161, 23.14], [2.744, 4.163, 24.61], [0.309, 0.659, 24.659], [6.876, 6.673, 18.625], [2.707, 5.908, 22.652], [9.382, 5.87, 19.053], [7.957, 5.909, 22.654], [4.884, 3.952, 19.09], [7.967, 2.425, 22.654], [10.491, 9.409, 22.841], [1.267, 0.548, 20.808], [3.841, 7.738, 21.006], [1.458, 2.414, 24.232], [7.997, 7.662, 24.605], [1.366, 7.484, 20.525], [5.555, 7.669, 24.67], [5.013, 0.578, 19.319], [5.018, 8.992, 15.839], [6.868, 8.351, 15.685], [9.109, 4.165, 20.972], [4.12, 4.165, 23.139], [6.709, 2.417, 24.237], [5.236, 9.413, 22.848], [6.672, 4.195, 20.111], [6.55, 0.869, 20.597], [9.013, 7.758, 20.916], [3.8, 9.396, 19.123], [3.873, 4.046, 20.933], [5.941, 2.972, 15.582], [0.305, 7.662, 24.664], [0.36, 7.35, 18.639], [5.56, 0.665, 24.662], [9.372, 7.66, 23.137], [5.553, 4.165, 24.668], [7.767, 9.451, 20.507], [4.126, 0.667, 23.136], [2.745, 7.662, 24.607], [6.704, 5.914, 24.24], [5.241, 2.418, 22.847], [7.797, 2.498, 20.52], [5.233, 5.917, 22.853], [2.365, 9.307, 20.557], [2.714, 9.412, 22.651], [2.56, 5.813, 20.533], [7.882, 6.063, 20.424], [3.759, 2.237, 19.101], [1.457, 9.409, 24.232], [9.137, 0.687, 21.017], [7.966, 9.412, 22.652], [2.392, 2.326, 20.593], [0.303, 4.161, 24.666], [9.377, 0.661, 23.134], [6.707, 9.414, 24.234], [9.036, 2.339, 19.003], [2.026, 5.236, 15.58], [1.453, 5.909, 24.236], [3.842, 0.615, 21.023], [7.782, 7.111, 16.878], [7.892, 1.603, 16.463], [2.992, 0.602, 13.963], [3.081, 10.082, 15.99], [5.718, 5.335, 12.957], [3.44, 0.932, 12.051], [0.908, 9.407, 18.995], [5.499, 0.389, 16.539], [6.356, 4.642, 14.771], [6.47, 7.653, 20.809], [1.442, 5.556, 18.754], [6.15, 4.323, 11.478], [1.754, 8.734, 15.679], [6.067, 2.266, 18.234], [8.279, 1.801, 12.185], [6.27, 9.408, 19.037], [10.371, 0.549, 19.287], [9.605, 7.702, 17.105], [1.382, 10.259, 14.064], [5.13, 7.782, 19.367], [7.684, 5.434, 15.781], [4.284, 5.981, 19.365], [0.996, 2.279, 19.12], [3.257, 5.956, 16.509], [3.183, 7.4, 12.456], [9.673, 2.198, 16.397], [4.987, 5.666, 15.366], [0.057, 0.814, 17.2]]}, "structure_after_r2SCAN": {"cell_angstrom": [10.5, 10.5, 30.0], "elements": "O Si O O Si O O O O O O O Si Si O O Si Si O O Si O O O O O O Si Si O Si Si O Si Si Si O Si O O O Si Si O O O O O Si Si O O Si Si O O O O O O Si O O O O Si O O O O Si O O O O Hf O O Hf O O O O O O O Hf O O O O O O Hf O O O O Hf O O O Hf Hf O O Hf Hf O O O O O O O O Hf O Hf O Hf Hf O Hf O Hf O Hf O Hf Hf O Hf O O Hf O Hf Hf O O Hf O Hf O Nb O O O O O Nb O O Te Te O O O Nb O O Nb O O O Nb O Nb O O", "tags": "111010100010011100000100100111111011000101011111000100100001010010110010122222112211112221212122112212111122211111121222122221212111212122211211111111111111111111111111111", "positions_angstrom": [[10.333, 3.525, 12.284], [1.769, 7.23, 11.618], [2.065, 4.121, 10.481], [10.174, 3.996, 5.33], [6.033, 1.848, 16.439], [6.128, 1.006, 5.808], [5.787, 1.297, 10.389], [4.032, 7.667, 8.432], [0.287, 7.834, 7.646], [8.171, 8.088, 7.996], [4.279, 9.542, 13.556], [9.475, 1.37, 5.722], [5.433, 10.312, 6.703], [3.43, 3.996, 9.627], [9.868, 8.378, 9.94], [7.277, 9.802, 10.984], [9.619, 8.668, 8.396], [2.504, 10.096, 6.964], [2.319, 4.42, 5.709], [2.261, 8.677, 6.162], [0.765, 8.012, 6.102], [7.029, 7.133, 10.113], [1.303, 0.606, 6.591], [10.314, 9.224, 5.491], [8.59, 7.981, 12.137], [5.412, 8.695, 6.385], [7.575, 3.194, 5.632], [8.938, 2.963, 12.96], [4.322, 8.551, 12.236], [4.636, 4.9, 10.273], [7.17, 8.222, 11.353], [8.321, 0.577, 11.034], [10.106, 4.261, 9.95], [4.936, 7.294, 7.128], [4.444, 1.833, 11.112], [0.632, 4.411, 11.18], [6.409, 2.52, 7.935], [6.594, 1.3, 8.996], [6.242, 6.45, 7.575], [3.722, 2.426, 9.799], [8.523, 5.543, 8.554], [9.876, 8.785, 11.504], [10.264, 0.127, 6.375], [8.125, 1.221, 9.544], [7.674, 4.005, 13.11], [1.624, 7.685, 17.035], [2.99, 7.771, 14.983], [5.851, 8.018, 12.236], [9.132, 2.937, 6.039], [0.816, 5.0, 5.963], [6.099, 10.469, 8.185], [2.048, 7.587, 10.055], [6.217, 2.586, 6.309], [9.75, 4.507, 8.428], [0.913, 5.876, 11.805], [9.269, 3.171, 7.643], [0.504, 5.069, 7.561], [4.152, 6.164, 6.251], [0.719, 6.55, 5.398], [4.036, 9.146, 10.716], [3.755, 4.588, 6.482], [9.424, 2.388, 14.387], [2.544, 9.824, 8.556], [3.454, 4.271, 8.045], [0.746, 8.349, 12.213], [7.463, 6.754, 8.568], [5.108, 2.987, 12.113], [9.732, 10.394, 11.452], [3.888, 0.28, 6.562], [4.923, 3.544, 5.983], [3.168, 8.589, 9.441], [9.679, 10.195, 7.838], [3.611, 4.414, 17.083], [2.435, 2.452, 22.258], [10.21, 2.444, 22.453], [3.84, 7.694, 22.748], [2.468, 0.696, 24.209], [7.719, 0.696, 24.21], [10.198, 4.14, 18.863], [8.658, 9.858, 18.596], [10.203, 5.941, 22.457], [7.713, 4.195, 24.224], [1.089, 4.2, 20.417], [4.489, 7.691, 17.059], [9.89, 3.846, 16.829], [2.688, 2.338, 14.477], [9.086, 4.191, 22.749], [2.463, 4.193, 24.219], [0.029, 0.689, 24.268], [6.601, 6.704, 18.28], [2.427, 5.938, 22.261], [9.096, 5.909, 18.699], [7.677, 5.939, 22.263], [4.596, 3.992, 18.735], [7.686, 2.455, 22.263], [10.21, 9.439, 22.449], [0.989, 0.591, 20.471], [3.581, 7.776, 20.623], [1.177, 2.444, 23.841], [7.716, 7.692, 24.214], [1.109, 7.53, 20.182], [5.275, 7.699, 24.278], [4.752, 0.605, 18.902], [4.685, 9.079, 15.643], [6.549, 8.521, 15.45], [8.844, 4.14, 20.561], [3.839, 4.195, 22.748], [6.428, 2.447, 23.845], [4.956, 9.443, 22.456], [6.389, 4.272, 19.788], [6.285, 0.876, 20.201], [8.762, 7.787, 20.522], [3.543, 9.418, 18.73], [3.598, 4.077, 20.555], [5.683, 3.02, 15.358], [0.025, 7.692, 24.273], [0.008, 7.439, 18.354], [5.279, 0.695, 24.271], [9.091, 7.69, 22.745], [5.272, 4.195, 24.277], [7.484, 9.471, 20.13], [3.845, 0.697, 22.744], [2.464, 7.692, 24.216], [6.423, 5.944, 23.848], [4.96, 2.448, 22.456], [7.501, 2.53, 20.084], [4.953, 5.947, 22.462], [2.116, 9.364, 20.183], [2.434, 9.442, 22.26], [2.28, 5.864, 20.157], [7.588, 6.075, 20.058], [3.5, 2.257, 18.729], [1.176, 9.439, 23.841], [8.86, 0.765, 20.617], [7.686, 9.442, 22.261], [2.128, 2.362, 20.213], [0.022, 4.191, 24.275], [9.096, 0.691, 22.743], [6.426, 9.444, 23.843], [8.729, 2.326, 18.522], [1.687, 5.39, 15.289], [1.172, 5.939, 23.845], [3.558, 0.625, 20.623], [7.5, 7.237, 16.559], [7.561, 1.472, 16.174], [2.762, 0.74, 13.856], [2.736, 10.165, 15.788], [5.628, 5.471, 12.751], [3.458, 1.0, 12.012], [0.66, 9.466, 18.665], [5.094, 0.502, 16.494], [6.017, 4.73, 14.556], [6.203, 7.669, 20.462], [1.171, 5.649, 18.347], [6.182, 4.376, 11.37], [1.438, 8.805, 15.422], [5.894, 2.395, 17.993], [8.202, 1.797, 12.073], [6.012, 9.404, 18.652], [10.109, 0.573, 18.967], [9.33, 7.789, 16.765], [1.125, 10.506, 13.777], [4.856, 7.81, 19.021], [7.371, 5.552, 15.491], [3.981, 6.012, 18.977], [0.698, 2.317, 18.79], [2.875, 5.99, 16.333], [3.2, 7.362, 12.365], [9.324, 2.202, 16.27], [4.624, 5.674, 15.16], [-0.191, 0.803, 16.911]]}, "run_times": ["melt and quench of 2 cells with the learned potential PET-MAD, 64 runs (171 atoms): 3,088 to 7,959 s each on 4 vCPUs (AMD EPYC, Intel Xeon).", "r²SCAN relaxation, 128 runs (171 atoms): 127 to 1,144 s each on 16 vCPUs (AMD EPYC, Intel Xeon).", "HSE06 single point, 4 runs (171 atoms): 452 to 833 s each on 16 vCPUs (AMD EPYC, Intel Xeon)."]}